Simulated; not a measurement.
{"formula": "Li2AgCaF8", "space_group": "C2/m", "property": "effective masses", "method": {"name": "r²SCAN without spin–orbit coupling or phonons, as the bare bands' conductivity masses, averaged over each edge's carriers at 300 K", "program": "The DFT code and BoltzTraP2 26.3.1"}, "notes": ["A carrier's mass is the harmonic mean over directions.", "The distance to the next band is the least at one k-point, among the states within 0.1 eV of the edge.", "The moments are held in their order, which a real crystal may have lost at 300 K. Another order, even of nearly the same energy, can halve or double a heavy mass.", "Values are capped at 50 mₑ. A heavier mass is only rough, and the interpolation's noise can make it far too light.", "The remaining notes are on the crystal's structure and ground state.", "r²SCAN can choose the wrong magnetic order, or give one to a crystal that really has none."], "caution": "Some of these results are doubtful; see the notes after them.", "structure": {"cell": {"a": 6.889, "b": 6.396, "c": 6.853, "beta": 91.42}, "sites": [["Li", "4i", 0.492, 0, 0.2955], ["Ag", "2a", 0, 0, 0], ["Ca", "2c", 0, 0, 0.5], ["F", "4i", 0.2746, 0, 0.0068], ["F", "4i", 0.3163, 0, 0.5016], ["F", "8j", 0.001, 0.2075, 0.2246]], "relaxed_in": "r²SCAN", "starting_structure": "a calculated one from the Alexandria database"}, "values": {"electron_mass_mₑ": 5.8, "electron_masses_by_direction_mₑ": {"along a": 2.0, "along c": "over 50", "along b": "over 50"}, "electron_density_of_states_mass_mₑ": 11, "effective_density_of_conduction_states_at_300_K_per_cm3": 9e+20, "distance_to_the_next_conduction_band_of_its_spin_eV": 0.03, "hole_mass_mₑ": 9.1, "hole_masses_by_direction_mₑ": {"along a": 3.7, "along b": 29, "along c": 38}, "hole_density_of_states_mass_mₑ": 23, "effective_density_of_valence_states_at_300_K_per_cm3": 2.8e+21, "distance_to_the_next_valence_band_of_its_spin_eV": 0.0}, "ground_state": {"method": "r²SCAN", "program": "dft", "energy_above_hull_meV_per_atom": 68, "magnetic_order": "antiferromagnetic", "kind_of_order_is_decided_in_this_method": false}, "notes_on_the_results": {"notes": ["Electrons: 1.96 mₑ along a, 180 along c and 250 along b, with a harmonic mean of 5.77. Their density-of-states mass, with all bands and valleys, is 10.9 mₑ. At the edge's own wavevector, the next band of its spin lies 0.12 eV higher. Among the states within 0.1 eV of the edge, that vertical distance falls to about 0.03 eV.", "The gap of these bands, 0.94 eV, is well under HSE06's, 2.19, so their edges may be other states than the real ones, or have other shapes.", "The magnetic cell is twice as large as the crystal's primitive cell. That folds the bands, so the next band can be the same one, brought from another wavevector.", "The remaining notes are on the crystal's structure and ground state.", "The crystal's relaxation began in space group P-1 with 12 atoms in the primitive cell, and ended within 0.03 Å of the higher symmetry of space group C2/m.", "The magnetic order is undecided, since the lowest states are too close to rank with confidence.", "The gap depends on the order: in r²SCAN and on the same k-points, another state, with a net moment of 1.0 μB per formula unit, has a gap that is 0.18 eV narrower.", "Without a U, the gap in r²SCAN of a compound with moments on an open d shell can be several times too narrow."], "on_the_method": {"known_error": "We have no test on magnets or on bands as narrow as its electrons' and holes', whose masses depend strongly on the functional, and whose real carriers often hop as small polarons."}}, "run_times": {"this_property": ["r²SCAN single point with band energies, 6 runs (24 atoms, 128 k-points, spin-polarised): from 11 s (bands at 1 k-point) to 2.2 min (bands at 264 k-points) on 16 vCPUs, summing to 5.7 min.", "BoltzTraP2, band interpolation and Boltzmann transport (24 atoms, 16 bands, 616 irreducible k-points): 19 s on 4 vCPUs (AMD EPYC).", "Together these used 92 vCPU-minutes."]}}